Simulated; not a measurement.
{"formula": "LiNpTiS4", "space_group": "Imma", "property": "plasma frequency and Fermi velocity", "method": {"name": "r²SCAN", "program": "The DFT code and BoltzTraP2 26.3.1", "known_error": "In our tests on 28 metals, its plasma frequencies missed the measured ones by 13% in the median and were mostly too high, most of all in the magnets Fe and FeSn, at 1.7 and 2.6 times the measured."}, "notes": ["BoltzTraP2 interpolated the bands from 268 irreducible k-points. The sums over the Fermi surface are at 300 K, without spin–orbit coupling. The plasma frequency is Drude's, unscreened. All electrons are taken to have one mean free path λ, which isn't calculated. Correlations that make electrons heavier are left out.", "In reality an actinide's 5f bands are much changed by spin–orbit coupling and by correlation, which are left out, so these figures are only a rough guide wherever those bands reach the Fermi level.", "These are the figures of the magnetic order that is given, and can change much with that order.", "The remaining notes are on the crystal's structure and ground state.", "A partly filled 5f shell has several states in r²SCAN, and a calculation can end in one that is up to 0.1 eV per atom above the lowest, with another gap and another ranking of the magnetic orders.", "The ground state's moments on neptunium are the spins alone, without the orbital moments that spin–orbit coupling brings. The real moments on neptunium, and their order, may be quite different, or they may vanish.", "r²SCAN puts the filled 5f levels of neptunium too high and the empty ones too low, which can close a gap, and then makes its magnetic order unreliable.", "Without a U, r²SCAN can turn an insulating sulfide or selenide with moments into a metal, as r²SCAN did GaV₄S₈ in our tests, though most such metals had no gap in HSE06 either.", "r²SCAN can give a metal moments that are too large, or that the real one lacks, and can choose the wrong order."], "caution": "Some of these results are doubtful; see the notes after them.", "structure": {"cell": {"a": 7.211, "b": 8.009, "c": 10.732}, "sites": [["Li", "4e", 0, 0.25, 0.6328], ["Np", "4a", 0, 0, 0], ["Ti", "4c", 0.25, 0.25, 0.25], ["S", "8h", 0, 0.0358, 0.2537], ["S", "8i", 0.2538, 0.25, 0.0207]], "relaxed_in": "r²SCAN", "starting_structure": "a calculated one from the Alexandria database"}, "values": {"plasma_frequency_eV": 1.14, "rms_fermi_velocity_1e5_m_per_s": 2.08, "resistivity_times_mean_free_path_1e-16_ohm_m2": 82.0, "lowest_plasma_frequency_eV": 0.57, "highest_plasma_frequency_eV": 1.42, "resistivity_times_mean_free_path_along_best_axis_1e-16_ohm_m2": 60.4, "resistivity_times_mean_free_path_along_worst_axis_1e-16_ohm_m2": 277, "spin_polarisation_of_current_percent": 100}, "ground_state": {"method": "r²SCAN", "program": "dft", "energy_above_hull_meV_per_atom": 52, "magnetic_order": "ferromagnetic"}, "notes_on_the_results": {"notes": ["The plasma frequency is 1.42 eV along a, 1.25 along b and 0.57 along c, with a root mean square of 1.14.", "The resistivity times λ is 60.4 × 10⁻¹⁶ Ω m² along b, 61.0 along a and 277 along c, with a harmonic mean of 82.0.", "The mean plasma frequency is 1.14 eV for the majority spin and 0.00 eV for the minority spin, which add in squares. In these sums the two spins have 0.26 and 0.00 states per eV and atom. With one relaxation time, the current's spin polarisation is 100%, in favour of the majority spin.", "In this method it has few carriers, whose number rests on a slight overlap of the bands, so these figures are only rough.", "The remaining notes are on the crystal's structure and ground state.", "Spin–orbit coupling takes the ground state's density of states at the Fermi level from 0.26 to 0.34 per eV per atom."]}, "run_times": {"this_property": ["r²SCAN single point with band energies, 5 runs (14 atoms, 288 k-points, spin-polarised): from 52 s (bands at 54 k-points) to 2.3 min (bands at 268 k-points) on 16 vCPUs (Intel Xeon), summing to 8.5 min.", "BoltzTraP2, band interpolation and Boltzmann transport, 3 runs (14 atoms, 11 bands): from 4 s (268 irreducible k-points) to 6 s (115 irreducible k-points) on 4 vCPUs (AMD EPYC), summing to 16 s.", "Together these used 2.3 vCPU-hours."]}}